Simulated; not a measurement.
{"formula": "Hf3Ni3Sb4", "space_group": "I-43d", "property": "Bader charges", "method": {"name": "r²SCAN, with Bader's analysis of the density", "program": "our DFT code", "known_error": "In our tests on over 100 crystals, our DFT code's and VASP's mean charges of an element differed by 0.01 e in the median, and by about 0.3 e at most, in perchlorates, where our DFT code's match a calculation with all the electrons."}, "notes": ["A Bader charge is not an oxidation state: in a salt it's usually smaller, and in an alloy it also counts how the atoms share the space.", "Our own script averages the atoms' charges, and gives any maximum of the density on a bond between two like atoms of a non-metal or metalloid to those atoms.", "The values leave out spin–orbit coupling."], "caution": "The crystal's structure or ground state is in some doubt; see the notes after the results.", "structure": {"cell": {"a": 9.045}, "sites": [["Hf", "12a", 0.375, 0, 0.25], ["Ni", "12b", 0.875, 0, 0.25], ["Sb", "16c", 0.0818, 0.0818, 0.0818]], "relaxed_in": "r²SCAN", "starting_structure": "a calculated one from the Materials Project"}, "values": {"mean_charges_e": {"Hf": 1.65, "Ni": -0.86, "Sb": -0.6}, "mean_basin_volumes_Å3": {"Hf": 14.7, "Ni": 14.8, "Sb": 24.1}}, "ground_state": {"method": "r²SCAN", "program": "our DFT code", "energy_above_hull_meV_per_atom": 47, "magnetic_order": "none"}, "notes_on_the_results": {"notes": ["The remaining notes are on the crystal's structure and ground state.", "Without spin–orbit coupling, a narrow gap in r²SCAN of a compound of Sb, Te, Hg or Tl can be too wide as well as too narrow."]}, "run_times": {"this_property": ["Our DFT code, r²SCAN single point with Bader charges (20 atoms, 5×5×5 k-mesh): 2.4 min on 4 vCPUs (Intel Xeon)."]}}